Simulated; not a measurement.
{"formula": "Zr3S4", "space_group": "Cmmm", "property": "band gap", "method": {"name": "HSE06, without phonons or spin–orbit coupling", "program": "dft", "known_error": "In our tests HSE06 closed several narrow gaps, of up to 0.3 eV, and an optical one of 0.75 eV. A zero can also be false where the real crystal has a lower symmetry."}, "notes": ["The calculation keeps the crystal's symmetry, so it could miss a gap that needs orbitals or charges to order, or atoms to pair."], "structure": {"cell": {"a": 7.351, "b": 10.202, "c": 3.675}, "sites": [["Zr", "2a", 0, 0, 0], ["Zr", "4f", 0.25, 0.25, 0.5], ["S", "4h", 0.2528, 0, 0.5], ["S", "4i", 0, 0.26, 0]], "relaxed_in": "r²SCAN", "starting_structure": "a calculated one from the Materials Project"}, "values": {"band_gap_eV": 0.0}, "ground_state": {"method": "r²SCAN", "program": "dft", "energy_above_hull_meV_per_atom": 54, "band_gap_eV": 0.0, "magnetic_order": "none"}, "notes_on_the_results": {"notes": ["The remaining notes are on the crystal's structure and ground state.", "Another structure of this formula, one from the Materials Project in space group P-1, lies 19 meV per atom below the crystal."]}, "run_times": {"this_property": ["HSE06 single point with band energies (7 atoms, 128 k-points, bands at 9 k-points): 1.8 min on 16 vCPUs (AMD EPYC)."]}}